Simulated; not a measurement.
{"formula": "Rh2VAl", "space_group": "P4/mmm", "property": "relaxed structure and formation energy", "method": {"name": "r²SCAN", "program": "dft", "known_error": "On magnetic metals in our tests, it missed measured formation enthalpies by 0.08 eV per atom and volumes by 2% on average. Its competing phases and elements may have used any of our builds. Put on one zero, their energies agreed within 0.13 meV per atom in nine of ten, but about one magnetic run in fifty ended in another state."}, "notes": ["A learned potential took the relaxation's first steps, and DFT finished it. No distortion of lower symmetry was looked for, except any that an order of spins or orbitals brings, so the crystal may be unstable against one.", "The hull is built from a list of measured and predicted phases of these elements, in the same method. Most of those were relaxed by a learned potential and then loosely by DFT, which in a few left the potential's cell as it was.", "In our tests the cohesive energies of 22 transition metals missed by 0.4 eV per atom on average, and a compound carries its elements' errors in proportion.", "The states at the Fermi level are averaged over about 0.1 eV.", "The formation energy is relative to fcc Rh, bcc V and fcc Al.", "r²SCAN can give a metal moments that are too large, or that the real one lacks, and can choose the wrong order."], "caution": "Some of these results are doubtful; see the notes after them.", "values": {"formation_energy_eV_per_atom": -0.782, "energy_above_hull_meV_per_atom": 23, "cohesive_energy_eV_per_atom": 5.57, "band_gap_eV": 0.0, "states_at_fermi_level_per_eV_per_atom": 0.45, "unenhanced_sommerfeld_coefficient_mJ_per_K2_per_mol_of_atoms": 1.05, "density_g_per_cm3": 8.76, "volume_Å3_per_atom": 13.44, "magnetic_order": "antiferromagnetic", "kind_of_order_is_decided_in_this_method": true, "net_moment_μB_per_formula_unit": 0.0, "dimensions_of_bonding": 3, "is_polar": false, "nearest_neighbours_Å": {"Rh–Al": 2.57, "Rh–V": 2.65}, "neighbours": {"Rh": "4 Al at 2.57 Å, 4 V at 2.65 Å and 4 Rh at 2.84 Å", "V": "8 Rh at 2.65 Å and 4 V at 2.84 Å [cuboctahedron]", "Al": "8 Rh at 2.57 Å and 4 Al at 2.84 Å [distorted cuboctahedron]"}, "shortest_distances_of_other_pairs_Å": {"V–Al": 3.33}, "lowest_mixture_of_other_formulas": [{"formula": "RhAl", "space_group": "Pm-3m", "share_of_atoms": 0.5, "formation_energy_eV_per_atom": -1.167, "structure_is_from": "the Materials Project"}, {"formula": "VRh", "space_group": "Cmmm", "share_of_atoms": 0.5, "formation_energy_eV_per_atom": -0.442, "structure_is_from": "the Materials Project"}], "energy_above_that_mixture_meV_per_atom": 23}, "structure": {"cell": {"a": 2.841, "c": 6.66}, "sites": [["Rh", "2g", 0, 0, 0.2602], ["V", "1c", 0.5, 0.5, 0], ["Al", "1d", 0.5, 0.5, 0.5]], "relaxed_in": "r²SCAN", "before_relaxation": {"source": "a calculated one from the Alexandria database", "space_group": "P4/mmm", "cell": {"a": 2.845, "c": 6.768}, "sites": [["Rh", "2g", 0, 0, 0.2592], ["V", "1c", 0.5, 0.5, 0], ["Al", "1d", 0.5, 0.5, 0.5]]}}, "notes_on_the_results": {"notes": ["Another structure of this formula, one built by analogy with a form of Rh₂MnAl, in space group Fm-3m, lies 42 meV per atom above the crystal.", "A non-collinear magnetic order, of which none was calculated, is likely to be lower.", "In its magnetic order, a distortion shifts atoms by up to 0.04 Å, which is averaged out in the structure that is given."]}, "run_times": {"relaxation_and_ground_state": ["The learned potential PET-OMat, first guess at the structure, which DFT may not use (4 atoms): 8 s on 4 vCPUs (AMD EPYC).", "r²SCAN single point, 8 runs: from 5 s (4 atoms, 576 k-points, light settings) to 21 s (8 atoms, 288 k-points, spin-polarised, light settings) on 4 vCPUs, summing to 93 s.", "r²SCAN single point, 7 runs (spin-polarised): from 9 s (16 atoms, 144 k-points, light settings) to 58 s (16 atoms, 1,152 k-points) on 16 vCPUs (AMD EPYC), summing to 2.7 min.", "r²SCAN relaxation (4 atoms, 648 k-points, spin-polarised, 6 steps): 14 s on 4 vCPUs (AMD EPYC).", "r²SCAN relaxation, 5 runs (spin-polarised): from 18 s (4 atoms, 3,888 k-points, 5 steps) to 80 s (16 atoms, 1,152 k-points, 6 steps) on 16 vCPUs (AMD EPYC), summing to 2.8 min.", "r²SCAN single point with band energies (16 atoms, 1,152 k-points, bands at 198 k-points, spin-polarised): 57 s on 16 vCPUs (AMD EPYC).", "Together these used 1.8 vCPU-hours."]}}